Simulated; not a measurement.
{"formula": "Ba4HfAs4", "space_group": "P4_2/nmc", "property": "lattice thermal conductivity", "of": {"temperature_K": 300}, "method": {"name": "the phonons' Boltzmann equation with three-phonon, four-phonon and isotope scattering, and wave-like tunnelling between branches, on forces from r²SCAN+rVV10", "program": "The DFT code, phono3py 4.13 and FourPhonon 1.3, with our own scripts for the force constants", "known_error": "In our test of r²SCAN near 300 K on 44 crystals that are bonded in three dimensions, it lay typically 13% above single crystals' measured values and 50% above polycrystals', and one in ten was off by a factor of 2."}, "notes": ["The crystal is taken as perfectly ordered, and any mixing of its elements on one kind of site, as in a solid solution, would usually lower the conductivity, and greatly if their masses differ widely.", "The conductivity is a mean over directions, for the perfect lattice as it is at 0 K, whether or not that survives to this temperature.", "The force constants were fitted to the forces in 66 randomly displaced supercells, with Born charges found by perturbation theory with r²SCAN.", "The strongest bonds set the cubic forces' share, which says little of a loosely held atom.", "The carriers' medians are weighted by the heat that each mode carries, and that of the free path needn't be the product of the other two. These medians follow whichever modes still carry the heat, so more scattering can raise them.", "Branches are counted from the lowest at each wavevector.", "The phonons' mesh has 441 wavevectors, and a listed mode's share of the heat is that of all its equivalent wavevectors together. The modes nearest Γ also stand for the longer waves that the mesh misses, so their shares, and those of the lowest frequencies, depend on the mesh.", "Tunnelling between branches is in the conductivity, and is left out of the shares of the heat and of the medians.", "Wavevectors q are in the reciprocal axes of the conventional cell.", "The values leave out spin–orbit coupling."], "caution": "The crystal's structure or ground state is in some doubt; see the notes after the results.", "values": {"conductivity_W_per_m_K": 1.3, "conductivity_by_axis_W_per_m_K": {"a": 1.3, "b": 1.3, "c": 1.3}, "isotopically_pure_conductivity_W_per_m_K": 1.3, "conductivity_in_100_nm_grains_W_per_m_K": 0.9, "conductivity_by_axis_within_one_100_nm_grain_W_per_m_K": {"a": 0.91, "b": 0.91, "c": 0.88}, "frequency_below_which_heat_is_carried_in_100_nm_grains_cm-1": {"50%": 34, "90%": 81}, "percent_of_heat_by_the_lowest_three_branches_in_100_nm_grains": 56, "lattice_thermal_diffusivity_mm2_per_s": 1.1, "isochoric_heat_capacity_MJ_per_m3_K": 1.15, "heat_carriers": {"median_free_path_nm": 34, "median_speed_km_per_s": 1.6, "median_lifetime_ps": 17, "percent_of_heat_capacity_that_carries_half_the_heat": 0.71}, "frequency_below_which_heat_is_carried_cm-1": {"50%": 25, "90%": 71}, "percent_of_heat_by_frequency_cm-1": {"0 to 10": 11, "10 to 20": 26, "20 to 30": 21, "30 to 40": 14, "40 to 50": 7, "50 to 60": 6, "60 to 70": 5, "70 to 80": 3, "80 to 90": 2, "90 to 100": 2, "over 100": 3}, "percent_of_heat_by_branch": {"1": 29, "2": 19, "3": 21, "4": 4, "5": 2, "6": 2, "7 to 54": 23}, "modes_that_carry_the_most_heat": [{"branch": 3, "at": "q = (1/7, 0, 1/9)", "equivalent_wavevectors": 8, "frequency_cm-1": 24, "speed_km_per_s": 3.2, "lifetime_ps": 34, "percent_of_heat": 5.9}, {"branch": 1, "at": "q = (1/7, 0, 0)", "equivalent_wavevectors": 4, "frequency_cm-1": 9, "speed_km_per_s": 1.7, "lifetime_ps": 190, "percent_of_heat": 5.3}, {"branch": 3, "at": "q = (1/7, 0, 0)", "equivalent_wavevectors": 4, "frequency_cm-1": 17, "speed_km_per_s": 3.2, "lifetime_ps": 47, "percent_of_heat": 4.7}, {"branch": 2, "at": "q = (0, 0, 1/9)", "equivalent_wavevectors": 2, "frequency_cm-1": 9, "speed_km_per_s": 1.7, "lifetime_ps": 200, "percent_of_heat": 2.9}, {"branch": 1, "at": "q = (0, 0, 1/9)", "equivalent_wavevectors": 2, "frequency_cm-1": 9, "speed_km_per_s": 1.7, "lifetime_ps": 200, "percent_of_heat": 2.9}, {"branch": 1, "at": "q = (1/7, 1/7, 1/9)", "equivalent_wavevectors": 8, "frequency_cm-1": 14, "speed_km_per_s": 1.6, "lifetime_ps": 58, "percent_of_heat": 2.3}, {"branch": 3, "at": "q = (1/7, 1/7, 1/9)", "equivalent_wavevectors": 8, "frequency_cm-1": 30, "speed_km_per_s": 3.3, "lifetime_ps": 14, "percent_of_heat": 2.2}, {"branch": 2, "at": "q = (1/7, 1/7, 0)", "equivalent_wavevectors": 4, "frequency_cm-1": 12, "speed_km_per_s": 1.6, "lifetime_ps": 99, "percent_of_heat": 2.2}], "heat_capacity_weighted_anharmonic_linewidth_percent_of_frequency": 2.5, "cubic_forces_at_classical_thermal_displacements_percent_of_harmonic": 19, "four_phonon_percent_of_heat_carrying_phonons_scattering": 7, "tunnelling_percent_of_conductivity": 11}, "structure": {"origin_choice": 2, "cell": {"a": 9.409, "c": 7.109}, "sites": [["Ba", "8g", 0.25, 0.0255, 0.584], ["Hf", "2a", 0.75, 0.25, 0.75], ["As", "8g", 0.25, 0.5238, 0.0458]], "relaxed_in": "r²SCAN+rVV10", "starting_structure": "a calculated one from the Alexandria database"}, "ground_state": {"method": "r²SCAN+rVV10", "program": "dft", "energy_above_hull_meV_per_atom": 21, "magnetic_order": "none"}, "notes_on_the_results": {"notes": ["The conductivity would be 7% higher without four-phonon scattering, and unchanged in the relaxation-time approximation.", "Our own correction for the longest sound waves, which phono3py's mesh samples poorly, gives 13% of the conductivity.", "The grains' walls are taken to scatter every phonon. The conductivity in grains includes 0.14 W/(m K) of tunnelling, which was calculated again with the walls' scattering added to the modes' widths. The values by axis within one grain include tunnelling.", "Tunnelling isn't calculated again for the mean values without four-phonon scattering and with one isotope of each element, but is held at 0.14 W/(m K).", "By the fitted force constants, the lowest optical mode at Γ is 36 cm⁻¹, moving the atoms mostly perpendicular to c, with 72% of its kinetic energy on Ba and 28% on As; and the lowest mode of the waves that double the cell, at M, is 28 cm⁻¹, moving the atoms mostly along c, with 47% of its kinetic energy on Ba, 36% on As and 17% on Hf. Under 40 cm⁻¹ the fit can be off by tens of cm⁻¹, and can hide a weak instability. A mode can be low because its atoms are heavy, so these shares needn't show which atom is held most loosely.", "A separate calculation of its harmonic spectrum, by frozen waves, found no imaginary mode at its own wavevectors.", "The remaining notes are on the crystal's structure and ground state.", "The crystal lies 21 meV per atom above another structure of this formula, one built by analogy with a form of Ba₄TiAs₄, in space group P-43n.", "At its size, the gap in r²SCAN+rVV10 is typically 20 to 40% too narrow, by our tests, and can be under half the real one."]}, "run_times": {"this_property": ["Drawing of randomly displaced supercells: 1 s on 4 vCPUs (AMD EPYC).", "r²SCAN+rVV10 single point, 70 runs: from 12 s (54 atoms, 4 k-points) to 84 s (90 atoms, 2×2×2 k-mesh) on 16 vCPUs (AMD EPYC), summing to 36 min.", "r²SCAN DFPT permittivity and Born charges with their ground state (18 atoms, 54 k-points, further k-points of its own for the field's response): 41 s on 16 vCPUs (AMD EPYC).", "phono3py and FourPhonon, phonon Boltzmann transport with three-phonon scattering and randomly sampled four-phonon processes, after a fit of force constants to given forces (18 atoms, 441 three-phonon q-points): 2.8 min on 16 vCPUs (Intel Xeon).", "Together these used 10 vCPU-hours."]}}